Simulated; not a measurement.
{"subject": "Diffusion of one Cu adatom on graphene", "series": ["Adatoms on graphene, in which the adatom changes", "Cu adatoms on free-standing monolayers, in which the monolayer changes"], "substrate": "The cell has C₅₀ and one adatom, in 12.27 × 12.27 Å at 60°, and is 15.5 Å high. The sheet is free-standing, with no atom held, and its unstrained r²SCAN+rVV10 lattice constant is 2.455 Å. The clean slab was relaxed in each semilocal method, also from one random shake, which found nothing lower by over 0.02 eV.", "method": {"r²SCAN+rVV10": "Plane-wave PAW in the DFT code, with a cutoff of 450 eV (the middle of a smooth one), 4 × 4 k-points centred on Γ, Gaussian smearing of 0.05 eV extrapolated to zero, and a dipole correction. Spin is collinear, with a free moment. Each site and saddle is converged to 0.03 eV/Å on DFT's own forces, and each saddle's DFT curvature along its path is negative or nearly zero, unless a doubt says otherwise. Forces had an SCF tolerance of 1e-6 eV an atom, which is looser than the default. Each energy had the default, and the program's search for lower electronic states.", "rev-vdW-DF2": "Converged in the same way at its own lattice constant (+0.4%), with a cutoff of 420 eV. r²SCAN+rVV10's points didn't give its barriers, so it had a search of its own, from those paths.", "PBEsol": "Converged in the same way at its own lattice constant (+0.2%), with a cutoff of 420 eV. Its points began at r²SCAN+rVV10's, and it had no search of its own for other sites or paths.", "search": "The learned potential PET-MAD-S v1.6.0 and then PET-OMAD-S v1.0.0, corrected to this case's 12 r²SCAN+rVV10 points, proposed the structures. From 4 unlike places it found 1 site and traced 1 path between sites. Exchange with the surface's atoms isn't covered. Every energy here is DFT's, but which sites a saddle joins, and the stability of each point in other directions, rest on that corrected potential.", "left_out": "The energies have no zero-point or thermal part, and no spin–orbit coupling. The cell is neutral, and the surface has no defects but those named."}, "known_errors": ["Against 87 measured barriers on flat faces, mostly of metals, r²SCAN+rVV10's median error is 26% (0.08 eV), more often too high than too low, which misses our mark of 20%. Between cases that share an adatom or a substrate and differ by over 0.1 eV, it has the right order in 169 of 186 pairs, with a mean error of 47% of the mean difference. The measurements have errors too, and those of different laboratories sometimes differ severalfold. Only 9 of them aren't on metals (Ge(001), Si(001), TiO2(110), graphene), and there the median error is 31% (0.09 eV), or 26% in PBEsol.", "Against 26 measured adsorption energies of metal atoms, nearly all on metals, r²SCAN+rVV10's median error is 26% (0.53 eV; always guessing the measured median gives 15%), and it binds too strongly in 21. That misses our mark of 10%.", "A harder search from other starts, begun on another potential, was made for 10 random cases of this sort. It changed 1 of 8 barriers by over 0.03 eV (+0.03 eV), and 1 more had a value in only one of the searches. Rearranged structures are only met by chance, and it met one over 0.1 eV below the usual search's lowest in none of those cases. In one its lowest site was 0.4 eV (15%) higher.", "In 5 random cases on sheets, a wider cell changed barriers by a mean of 0.01 eV (2% of their mean size) and at most 0.02 eV, and adsorption energies by a mean of 0.03 eV (1% of their mean size) and at most 0.08 eV. In 1 case the larger cell gave no barrier."], "meanings": "An adsorption energy is from the clean slab and the free atom, and is negative where the atom binds. A barrier for hopping is the highest saddle on the lowest route that was found from the adatom's lowest site to a copy of it, less that site's energy. A structure counts as rearranged, and not as a site, if an atom of the slab has left its place, or if the adatom lies over 2 Å below where it would touch the slab from above (by covalent radii).", "energies_eV": {"barrier for hopping, in the easiest direction": {"r²SCAN+rVV10": 0.004, "rev-vdW-DF2": 0.007, "PBEsol": 0.013}, "adsorption energy": {"r²SCAN+rVV10": -0.622, "rev-vdW-DF2": -0.409, "PBEsol": -0.549}}, "agreement_between_methods": ["The barrier for hopping spans 0.009 eV among these 3 methods.", "The adsorption energy spans 0.213 eV among these 3 methods, or 40% of their mean size.", "They agree on the sign of each energy that more than one of them gives."], "rates_per_second": {"about": "At 25, 100, 250 and 400 °C, for crossing one copy of that saddle from the site that its barrier counts from, by transition-state theory with no tunnelling or recrossing. Every method takes r²SCAN+rVV10's prefactors, which treat the adatom alone, on a held slab, as a quantum harmonic oscillator. The prefactors haven't been checked against measurements, and an error of 0.1 eV in a barrier changes a rate 49-fold at 25 °C and 5.6-fold at 400 °C.", "hopping, in the easiest direction": {"prefactor": "9.3e11, 9.3e11, 9.2e11, 9.2e11 (from vibrations of 0.8, 1.2 and 4.2 THz at the site, and 1.1 and 4.2 THz across the saddle)", "note": "The barrier is under 3 kT from 25 °C in r²SCAN+rVV10, rev-vdW-DF2 and PBEsol. The motion is then no longer by separate hops, and the rate is only a scale.", "r²SCAN+rVV10": "7.9e11, 8.2e11, 8.5e11, 8.6e11", "rev-vdW-DF2": "7.0e11, 7.4e11, 7.9e11, 8.2e11", "PBEsol": "5.6e11, 6.2e11, 6.9e11, 7.4e11", "fastest_over_slowest": "1.4, 1.3, 1.2, 1.2"}}, "routes_in_r²SCAN+rVV10": {"barrier for hopping, in the easiest direction": "Routes of this height span the whole plane. On the corrected potential one of them has 2 moves, of 1.2 and 1.2 Å, and advances by (1.2, 2.1) Å."}, "sites_and_saddles_in_r²SCAN+rVV10": {"lowest site": {"place": "a bond's middle", "nearest_neighbours_A": "1 C at 2.15, 1 C at 2.17", "height_over_the_clean_slab's_outermost_atom_A": 2.11, "most_displaced_atom_of_the_slab": "C, by 0.08 Å", "adatom's_Bader_charge_e": 0.12, "adatom's_Hirshfeld_moment_muB": 0.77, "cell's_moment_muB": 1.0, "change_in_the_work_function_eV": 0.06, "atoms_around_the_adatom_A": "Cu 0.00 0.00 0.00; C -0.59 0.34 -2.04; C 0.65 -0.38 -2.04; C -0.59 1.77 -2.09; C -1.82 -0.37 -2.09; C 1.88 0.34 -2.09; C 0.64 -1.80 -2.09; C 0.64 2.47 -2.11; C -1.82 -1.79 -2.11; C 1.87 1.76 -2.11; C -0.59 -2.50 -2.11; C -1.82 2.47 -2.11; C -3.05 0.34 -2.11; C 3.10 -0.37 -2.11; C 1.87 -2.50 -2.11; C -3.04 1.76 -2.11; C 3.10 -1.79 -2.11"}, "saddle of the hop": {"energy_over_the_lowest_site_eV": 0.004, "place": "0.3 Å from a bond's middle", "nearest_neighbours_A": "1 C at 2.08, 1 C at 2.32", "height_over_the_clean_slab's_outermost_atom_A": 2.13, "most_displaced_atom_of_the_slab": "C, by 0.09 Å", "adatom's_Bader_charge_e": 0.12, "adatom's_Hirshfeld_moment_muB": 0.77, "cell's_moment_muB": 1.0, "change_in_the_work_function_eV": 0.06, "adatom's_rough_share_of_the_motion_along_the_path": 0.96, "atoms_around_the_adatom_A": "Cu 0.00 0.00 0.00; C 0.01 0.38 -2.05; C 0.01 -1.05 -2.07; C -1.23 1.10 -2.11; C 1.25 1.10 -2.11; C -1.22 -1.75 -2.11; C 1.24 -1.75 -2.11; C -2.45 0.38 -2.13; C 2.47 0.38 -2.13; C -2.45 -1.04 -2.13; C 2.47 -1.04 -2.13; C -1.22 2.51 -2.13; C 1.24 2.51 -2.13; C 0.01 3.22 -2.13; C -1.22 -3.17 -2.13; C 1.24 -3.17 -2.13"}}, "in_the_other_searches": {"rev-vdW-DF2": {"lowest site": {"place": "the site above C", "nearest_neighbours_A": "1 C at 2.10", "size_of_the_adatom's_moment_muB": 0.7}, "saddle of the easiest hop": {"place": "0.2 Å from a bond's middle", "nearest_neighbours_A": "1 C at 2.14, 1 C at 2.31", "size_of_the_adatom's_moment_muB": 0.71}}}, "clean_surface": {"work_function_eV": {"r²SCAN+rVV10": 4.27, "rev-vdW-DF2": 4.4, "PBEsol": 4.31}}, "free_atom": {"moment_muB": {"r²SCAN+rVV10": 1.0, "rev-vdW-DF2": 1.0, "PBEsol": 1.0}}, "run_times": ["r²SCAN+rVV10 scan of a sheet's lattice constant in the DFT code (2 atoms): 6 s on 8 vCPUs (AMD EPYC).", "r²SCAN+rVV10 relaxation of a clean slab (50 atoms): 67 s on 16 vCPUs (AMD EPYC).", "search for sites and paths on the learned potential PET-MAD-S v1.6.0 (51 atoms): 46 s on 8 vCPUs (Intel Xeon).", "r²SCAN+rVV10 single points that steer the search in the DFT code, 2 runs (51 atoms): 43 to 61 s each on 16 vCPUs (AMD EPYC).", "search for sites and paths on the learned potential PET-OMAD-S v1.0.0, corrected to the DFT points so far, 8 runs (51 atoms): 32 to 95 s each on 8 vCPUs (AMD EPYC, Intel Xeon).", "r²SCAN+rVV10 points that settle a minimum, and its search for lower states, in the DFT code, 2 runs (51 atoms): 83 to 112 s each on 16 vCPUs (AMD EPYC).", "r²SCAN+rVV10 points that settle a saddle, and its search for lower states, in the DFT code (51 atoms): 165 s on 16 vCPUs (AMD EPYC).", "r²SCAN+rVV10 single point of a clean slab, with the search for lower states, in the DFT code (50 atoms): 53 s on 16 vCPUs (AMD EPYC).", "r²SCAN+rVV10 states of a free atom in the DFT code (1 atoms): 31 s on 8 vCPUs (AMD EPYC).", "r²SCAN+rVV10 single points for the adatom's vibrations in the DFT code, 2 runs (51 atoms): 134 to 140 s each on 16 vCPUs (AMD EPYC).", "rev-vdW-DF2 scan of a sheet's lattice constant in the DFT code (2 atoms): 8 s on 8 vCPUs (AMD EPYC).", "rev-vdW-DF2 relaxation of a clean slab, 2 runs (50 atoms): 6 to 47 s each on 16 vCPUs (AMD EPYC).", "rev-vdW-DF2 single point of a clean slab, with the search for lower states, in the DFT code (50 atoms): 43 s on 16 vCPUs (AMD EPYC).", "rev-vdW-DF2 states of a free atom in the DFT code (1 atoms): 23 s on 8 vCPUs (AMD EPYC).", "rev-vdW-DF2 points that settle a saddle, and its search for lower states, in the DFT code (51 atoms): 88 s on 16 vCPUs (AMD EPYC).", "rev-vdW-DF2 points that settle a minimum, and its search for lower states, in the DFT code, 2 runs (51 atoms): 53 to 70 s each on 16 vCPUs (AMD EPYC).", "rev-vdW-DF2 single points that steer the search in the DFT code, 2 runs (51 atoms): 18 to 34 s each on 16 vCPUs (AMD EPYC).", "PBEsol scan of a sheet's lattice constant in the DFT code (2 atoms): 5 s on 8 vCPUs (AMD EPYC).", "PBEsol relaxation of a clean slab, 2 runs (50 atoms): 5 to 38 s each on 16 vCPUs (AMD EPYC).", "PBEsol single point of a clean slab, with the search for lower states, in the DFT code (50 atoms): 46 s on 16 vCPUs (AMD EPYC).", "PBEsol states of a free atom in the DFT code (1 atoms): 11 s on 8 vCPUs (AMD EPYC).", "PBEsol points that settle a saddle, and its search for lower states, in the DFT code (51 atoms): 106 s on 16 vCPUs (AMD EPYC).", "PBEsol points that settle a minimum, and its search for lower states, in the DFT code (51 atoms): 62 s on 16 vCPUs (AMD EPYC)."]}